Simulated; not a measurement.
{"formula": "PbZn4SiTeO10", "space_group": "Pnma", "property": "band gap", "method": {"name": "HSE06, without phonons or spin–orbit coupling, but for the values that name the coupling", "program": "dft", "known_error": "In our tests on crystals other than halides to which it gave 4 to 6 eV, HSE06 missed 14 measured band gaps by 0.4 eV on average, nearly always too narrow, and 28 edges of absorption by as much, either way."}, "notes": ["The change that spin–orbit coupling makes to the gap is from HSE06 made self-consistent with it."], "structure": {"cell": {"a": 6.539, "b": 15.584, "c": 8.28}, "sites": [["Pb", "4c", 0.0566, 0.25, 0.0881], ["Zn", "8d", 0.0273, 0.5661, 0.6215], ["Zn", "8d", 0.2147, 0.6358, 0.271], ["Si", "4c", 0.0662, 0.25, 0.5108], ["Te", "4a", 0, 0, 0], ["O", "4c", 0.1948, 0.25, 0.3437], ["O", "4c", 0.22, 0.25, 0.668], ["O", "8d", 0.0247, 0.0858, 0.8296], ["O", "8d", 0.0255, 0.0896, 0.1581], ["O", "8d", 0.0834, 0.6664, 0.4813], ["O", "8d", 0.2075, 0.0148, 0.5058]], "relaxed_in": "r²SCAN", "starting_structure": "a calculated one from the Materials Project"}, "values": {"band_gap_eV": 4.1, "gap_type": "direct", "valence_top_at": "Γ", "conduction_bottom_at": "Γ", "least_direct_gap_eV": 4.1, "band_gap_with_spin_orbit_eV": 4.06, "least_direct_gap_with_spin_orbit_eV": 4.06}, "ground_state": {"method": "r²SCAN", "program": "dft", "energy_above_hull_meV_per_atom": 0, "band_gap_eV": 3.19, "band_gap_with_spin_orbit_eV": 3.19, "magnetic_order": "none"}, "run_times": {"this_property": ["HSE06 single point with band energies (68 atoms, 8 k-points, bands at 4 k-points): 42 s on 32 vCPUs (AMD EPYC).", "HSE06 single point (68 atoms, 6 k-points): 30 s on 32 vCPUs (AMD EPYC).", "HSE06+SOC single point (68 atoms, 6 k-points): 3.9 min on 32 vCPUs (AMD EPYC).", "Together these used 2.7 vCPU-hours."]}}